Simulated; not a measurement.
{"formula": "Sc3S", "space_group": "Cmcm", "property": "plasma frequency and Fermi velocity", "method": {"name": "r²SCAN", "program": "The DFT code and BoltzTraP2 26.3.1", "known_error": "In our tests on 28 metals, its plasma frequencies missed the measured ones by 13% in the median and were mostly too high, most of all in the magnets Fe and FeSn, at 1.7 and 2.6 times the measured."}, "notes": ["BoltzTraP2 interpolated the bands from 551 irreducible k-points. The sums over the Fermi surface are at 300 K, without spin–orbit coupling. The plasma frequency is Drude's, unscreened. All electrons are taken to have one mean free path λ, which isn't calculated. Correlations that make electrons heavier are left out.", "These are the figures of the magnetic order that is given, and can change much with that order."], "caution": "The crystal's structure or ground state is in some doubt; see the notes after the results.", "structure": {"cell": {"a": 3.534, "b": 10.901, "c": 8.306}, "sites": [["Sc", "4c", 0, 0.072, 0.25], ["Sc", "8f", 0, 0.3593, 0.0495], ["S", "4c", 0, 0.7578, 0.25]], "relaxed_in": "r²SCAN", "starting_structure": "a calculated one from the Alexandria database"}, "values": {"plasma_frequency_eV": 2.24, "rms_fermi_velocity_1e5_m_per_s": 2.31, "resistivity_times_mean_free_path_1e-16_ohm_m2": 24.1, "lowest_plasma_frequency_eV": 0.78, "highest_plasma_frequency_eV": 2.93, "resistivity_times_mean_free_path_along_best_axis_1e-16_ohm_m2": 15.0, "resistivity_times_mean_free_path_along_worst_axis_1e-16_ohm_m2": 174}, "ground_state": {"method": "r²SCAN", "program": "dft", "energy_above_hull_meV_per_atom": 71, "magnetic_order": "antiferromagnetic", "kind_of_order_is_decided_in_this_method": false}, "notes_on_the_results": {"notes": ["The plasma frequency is 2.93 eV along a, 2.41 along c and 0.78 along b, with a root mean square of 2.24.", "The resistivity times λ is 15.0 × 10⁻¹⁶ Ω m² along a, 19.3 along c and 174 along b, with a harmonic mean of 24.1.", "The remaining notes are on the crystal's structure and ground state.", "The magnetic order is undecided, since the lowest states are too close to rank with confidence. DFT often gives a metal weak moments that the real one lacks, so this one's may not be real."]}, "run_times": {"this_property": ["r²SCAN single point with band energies, 5 runs (8 atoms, 576 k-points, spin-polarised): from 26 s (bands at 238 k-points) to 48 s (bands at 551 k-points) on 16 vCPUs (AMD EPYC), summing to 3.1 min.", "BoltzTraP2, band interpolation and Boltzmann transport, 3 runs (8 atoms, 12 bands): from 4 s (88 irreducible k-points) to 5 s (551 irreducible k-points) on 4 vCPUs (AMD EPYC), summing to 14 s.", "Together these used 50 vCPU-minutes."]}}